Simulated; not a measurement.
{"formula": "TiTa5Nb4", "space_group": "P4/mmm", "property": "Bader charges", "method": {"name": "r²SCAN, with Bader's analysis of the density", "program": "our DFT code", "known_error": "In our tests on over 100 crystals, our DFT code's and VASP's mean charges of an element differed by 0.01 e in the median, and by about 0.3 e at most, in perchlorates, where our DFT code's match a calculation with all the electrons."}, "notes": ["Sites are numbered by element in the order of the structure's list, and are given only where an element's atoms differ by 0.05 e or more.", "A Bader charge is not an oxidation state: in a salt it's usually smaller, and in an alloy it also counts how the atoms share the space.", "Our own script averages the atoms' charges, and gives any maximum of the density on a bond between two like atoms of a non-metal or metalloid to those atoms.", "Electrons between the atoms, as in an electride, count as an atom's unless the density has a maximum there.", "The values leave out spin–orbit coupling."], "caution": "The crystal's structure or ground state is in some doubt; see the notes after the results.", "structure": {"cell": {"a": 3.31, "c": 16.421}, "sites": [["Ti", "1a", 0, 0, 0], ["Ta", "1d", 0.5, 0.5, 0.5], ["Ta", "2h", 0.5, 0.5, 0.1008], ["Ta", "2h", 0.5, 0.5, 0.2984], ["Nb", "2g", 0, 0, 0.1986], ["Nb", "2g", 0, 0, 0.3998]], "relaxed_in": "r²SCAN", "starting_structure": "a calculated one from the Alexandria database"}, "values": {"mean_charges_e": {"Ti": 0.91, "Ta": -0.24, "Nb": 0.07}, "charges_of_unlike_sites_e": {"Ta1": -0.1, "Ta2": -0.46, "Ta3": -0.09, "Nb1": 0.04, "Nb2": 0.11}, "mean_basin_volumes_Å3": {"Ti": 11.9, "Ta": 19.7, "Nb": 17.3}}, "ground_state": {"method": "r²SCAN", "program": "our DFT code", "energy_above_hull_meV_per_atom": 30, "magnetic_order": "antiferromagnetic"}, "notes_on_the_results": {"notes": ["The remaining notes are on the crystal's structure and ground state.", "Another structure of this formula, one from Alexandria in space group C2/m, lies 5 meV per atom below the crystal.", "Only some starts reach its moments, and DFT often gives such a metal moments that the real one lacks, so this one's may not be real."]}, "run_times": {"this_property": ["Our DFT code, r²SCAN single point with Bader charges (20 atoms, 256 k-points, spin-polarised): 52 s on 16 vCPUs (AMD EPYC)."]}}